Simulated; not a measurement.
{"formula": "Ca2ZnBi2", "space_group": "Cmc2_1", "property": "relaxed structure and formation energy", "method": {"name": "r²SCAN+rVV10", "program": "dft", "known_error": "On compounds with a large volume per atom in our tests, it missed measured formation enthalpies by 0.06 eV per atom and volumes by 1.7% on average. Its competing phases and elements may have used one too. Put on one zero, their energies agreed within 0.13 meV per atom in nine of ten, but about one magnetic run in fifty ended in another state."}, "notes": ["A learned potential took the relaxation's first steps, and DFT finished it. No distortion of lower symmetry was looked for, except any that an order of spins or orbitals brings, so the crystal may be unstable against one.", "The values with spin–orbit coupling rest on a further run, with no atom moved. All the others leave it out. In our tests on four compounds of Pb, formation energies lay 0.12 eV per atom below measured enthalpies on average without the coupling, and 0.03 below with it.", "The hull is built from a list of measured and predicted phases of these elements, in the same method. Most of those were relaxed by a learned potential and then loosely by DFT, which in a few left the potential's cell as it was.", "Without spin–orbit coupling, which lowers free atoms of Tl, Pb, Bi and Po, the cohesive energy is too high.", "A label such as Ca1 counts that element's sites, in the structure's order.", "The formation energy is relative to fcc Ca, hcp Zn and rhombohedral Bi.", "Without spin–orbit coupling, the gap in r²SCAN+rVV10 of a compound of Pb, Bi or Po can be far wider than the real one, as it is in PbTe and Bi₂Te₃.", "With spin–orbit coupling a gap in r²SCAN+rVV10 is usually too narrow, so it needn't be nearer the real one than the gap without."], "caution": "Some of these results are doubtful; see the notes after them.", "values": {"formation_energy_eV_per_atom": -0.787, "energy_above_hull_meV_per_atom": 8, "cohesive_energy_eV_per_atom": 3.03, "band_gap_eV": 0.24, "gap_is_direct": false, "least_direct_gap_eV": 0.35, "density_g_per_cm3": 6.42, "volume_Å3_per_atom": 29.14, "magnetic_order": "none", "formation_energy_with_spin_orbit_eV_per_atom": -0.765, "band_gap_with_spin_orbit_eV": 0.0, "dimensions_of_bonding": 3, "is_polar": true, "nearest_neighbours_Å": {"Zn–Bi": 2.78, "Ca–Bi": 3.17}, "neighbours": {"Ca1": "5 Bi (1 at 3.17 and 4 at 3.21 Å), 4 Zn (2 at 3.19 and 2 at 3.61 Å) and 3 Ca (2 at 3.69 and 1 at 3.89 Å) [1 more Bi at 3.73 Å]", "Ca2": "6 Bi (5 at 3.21 to 3.41 and 1 at 3.97 Å), 1 Zn at 3.70 Å and 1 Ca at 3.89 Å", "Zn": "4 Bi (2 at 2.78, 1 at 2.84 and 1 at 2.91 Å) and 5 Ca (2 at 3.19, 2 at 3.61 and 1 at 3.70 Å)", "Bi1": "2 Zn at 2.78 Å (113° apart) and 6 Ca at 3.17 to 3.97 Å", "Bi2": "2 Zn at 2.84 and 2.91 Å (113° apart) and 6 Ca (4 at 3.21 and 2 at 3.25 Å)"}, "lowest_mixture_of_other_formulas": [{"formula": "Ca9Zn4Bi9", "space_group": "Pbam", "share_of_atoms": 0.973, "formation_energy_eV_per_atom": -0.812, "structure_is_from": "the Materials Project"}, {"formula": "Ca4Zn51", "space_group": "R-3", "share_of_atoms": 0.025, "formation_energy_eV_per_atom": -0.193, "structure_is_from": "the Materials Project"}, {"formula": "Bi", "share_of_atoms": 0.002}], "energy_above_that_mixture_meV_per_atom": 8}, "structure": {"cell": {"a": 4.629, "b": 17.256, "c": 7.296}, "sites": [["Ca", "4a", 0, 0.0162, 0], ["Ca", "4a", 0, 0.2028, 0.3004], ["Zn", "4a", 0, 0.4094, 0.1629], ["Bi", "4a", 0, 0.1697, 0.7613], ["Bi", "4a", 0, 0.429, 0.7758]], "relaxed_in": "r²SCAN+rVV10", "before_relaxation": {"source": "a calculated one, made by putting other elements into a structure from the Materials Project or the Crystallography Open Database and relaxing it with the learned potential PET-OMat", "space_group": "Cmc2_1", "cell": {"a": 4.729, "b": 17.384, "c": 7.37}, "sites": [["Ca", "4a", 0, 0.0151, 0], ["Ca", "4a", 0, 0.2029, 0.3059], ["Zn", "4a", 0, 0.4083, 0.1631], ["Bi", "4a", 0, 0.1706, 0.764], ["Bi", "4a", 0, 0.4283, 0.7729]]}}, "notes_on_the_results": {"notes": ["With a gap as narrow as this crystal's, r²SCAN+rVV10 can put the wrong valley lowest, as it does in Ge.", "Another structure of this formula, one built by analogy with a form of Ba₂ZnBi₂, in space group Ibam, lies 13 meV per atom above the crystal.", "The relaxed crystal is itself among the listed phases, one from OQMD.", "No moments survive from a start with parallel spins.", "The band gap is indirect, from a point near k = (0, 0.15, 0) to the zone-boundary point k = (0, 1, 0). The least direct gap lies at a point near k = (0, 0.06, 0). Here k is in the reciprocal axes of the conventional cell.", "With spin–orbit coupling it has no gap, as the valence and conduction bands overlap by at least 0.18 eV."]}, "run_times": {"relaxation_and_ground_state": ["r²SCAN+rVV10 single point, 6 runs (10 atoms): from 7 s (48 k-points, light settings) to 27 s (192 k-points) on 4 vCPUs, summing to 1.8 min.", "r²SCAN+rVV10 relaxation (10 atoms, 60 k-points, 5 steps): 13 s on 16 vCPUs (AMD EPYC).", "r²SCAN+rVV10 single point with band energies (10 atoms, 120 k-points, bands at 83 k-points): 11 s on 16 vCPUs (AMD EPYC).", "r²SCAN+rVV10 single point with band energies, 3 runs (10 atoms, 120 k-points): from 15 s (bands at 16 k-points) to 37 s (bands at 8 k-points) on 4 vCPUs, summing to 77 s.", "r²SCAN+rVV10+SOC single point with band energies (10 atoms, 48 k-points, bands at 12 k-points): 40 s on 4 vCPUs (AMD EPYC 9R45).", "Together these used 22 vCPU-minutes."]}}